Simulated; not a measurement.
{"title": "SiH₃CH₃(g) → SiH₂CH₃* + H*, at the two atoms of one dimer (bare Si and bare Si) on Si(001)-2×1, with one P atom in the nearest like top site that isn't bonded to the site", "sort": "dissociative adsorption", "process": "epitaxy on Si from the vapour, or its doping, pretreatment or contamination", "equation": "SiH₃CH₃(g) → SiH₂CH₃* + H*", "surface": "Si(001)-2×1, with one P atom in the nearest like top site that isn't bonded to the site: rows of dimers, eight to a cell. It is clean. The site is the two atoms of one dimer (Si and Si), which are bare. In the equation, * marks a group on the surface.", "molecules": ["methylsilane"], "series": [{"series": "dissociative adsorption, as a guest atom changes (reaction: SiH₃CH₃(g) → SiH₂CH₃* + H*; crystal: Si; face: (001)-2×1; cover of the other sites: none; at the two atoms of one dimer (bare Si and bare Si))", "what_changes": "a guest atom", "here": "with one P atom in the nearest like top site that isn't bonded to the site"}, {"series": "dissociative adsorption, as the reaction changes (crystal: Si; face: (001)-2×1; cover of the other sites: none; a guest atom: with one P atom in the nearest like top site that isn't bonded to the site; at the two atoms of one dimer (bare Si and bare Si))", "what_changes": "the reaction", "here": "SiH₃CH₃(g) → SiH₂CH₃* + H*"}], "method": {"slab": "The slab has 7 atomic layers, and was built at the bulk's r²SCAN+rVV10 lattice constants. Its lowest two layers are held, as is the underside's ending of H. The top's reconstruction and cover were chosen, and weren't tested against others. For this record DFT relaxed all but the 64 held atoms of the slab's 144 (Si₁₁₁PH₃₂), in a periodic cell of 15.37 by 15.37 Å at 90° (2.36 nm²) that is 25 Å high.", "dft": "Plane-wave PAW DFT in our DFT code, with a cutoff of 510 eV (around which the plane waves fade out), the single k-point (0.25, 0.25), Gaussian smearing of 0.02 eV and a dipole correction. Each gas is one molecule in a box, at the same cutoff. Structures were converged on r²SCAN+rVV10's own forces, to 0.03 eV/Å unless a doubt says otherwise, by our optimiser, in which a learned potential only chooses the next point. Each energy is then a single point with a search for lower electronic states, magnetic ones included. The values in HSE06-D3(BJ), rev-vdW-DF2 and RPBE are such single points on r²SCAN+rVV10's structures, and not those methods' own minima or saddles. RPBE has no dispersion term, so can put a state that dispersion binds, as it does a large adsorbed molecule, far too high.", "search": "Paths were searched with the potential PET-MAD (PET-MAD-S 1.6, learned from r²SCAN without spin), with D3(BJ) added. From 2 choices of reacting atoms it relaxed 220 poses with the bonds half made, tried to climb from 38 of them to saddles, and drove the bonds from 20 other starts, and found 14 paths, repeats included. Some of those tries were on this slab with its other bare atoms of group IV capped by H, since the potential can let them catch the fragments. A saddle from there was only a first guess on the bare slab. 2 of the lowest paths were then tried in DFT. The record gives one that runs downhill from the gas if there is one, and otherwise the lowest, preferring those without side reactions. Each saddle has a negative curvature in DFT, and was followed down on both sides. A lower path, or another reaction altogether, may exist. Any barrier between the gas and the path's start wasn't searched for in DFT.", "zero_point_terms": "They are harmonic, from the vibrations of 14 atoms at and around the reacting bonds, with all the others held. Each is for r²SCAN+rVV10's own states, and needn't suit a method whose value is between others. ", "warnings": "The optimiser's points go through the program's interface for dynamics, which can warn of a trajectory's energy whenever the search jumps to an unrelated structure. A real change of electronic state at a given structure shows against its single point, and is then listed as a doubt."}, "known_errors": ["This sort of step missed our check against measurements. Against 3 measured activation energies of hydrides' and HCl's sticking on Si(001) and Ge(001), with zero-point terms added and the lowest of our mechanisms for each, r²SCAN+rVV10 was off by 0.33 eV on average (98% of their mean size), and too low in each. On the same structures the error was 0.26 eV (77%) in HSE06-D3(BJ), 0.21 eV (62%) in rev-vdW-DF2, 0.19 eV (57%) in RPBE. An apparent activation energy of sticking is only a rough measure of the saddle's energy from the gas.", "In 94 random steps of this kind, a second search with two to four times the tries found a path more than 0.1 eV lower, or one with no barrier, in 6, where barriers averaged 1.0 eV. Six slower ones hadn't ended, and neither search can find a mechanism that wasn't among its routes.", "On our structures, mostly of non-metals, VASP's single points repeated 133 of r²SCAN+rVV10's barriers to 0.008 eV on average (1% of their mean size), and 159 reaction energies to 0.012 eV (1%). A finer k-mesh moved such values by under 0.01 eV on average (under 1%), and by 0.17 eV at most.", "Energies are electronic ones, extrapolated to no smearing, with no zero-point, thermal or entropy terms and no spin–orbit coupling. They hold for this slab and coverage, and the slab's size wasn't varied for this case."], "reacting_bonds": {"site_and_mechanism": "SiH₂CH₃ goes to a surface Si atom and H to the other", "bonds_to_form": ["Si145–Si11", "H150–Si12"], "bonds_to_break": ["Si145–H150"]}, "outcome": "One saddle was found on the path.", "values": [{"quantity": "barrier", "definition": "The energy of the saddle less that of the adsorbed complex. The path itself starts 0.09 eV above the latter, and no barrier between those two was calculated.", "eV": {"r²SCAN+rVV10": 0.33, "HSE06-D3(BJ)": 0.36, "rev-vdW-DF2": 0.39, "RPBE": 0.23}, "agreement": "The slab's 3 methods with dispersion span 0.06 eV, or 18% of r²SCAN+rVV10's value.", "zero_point_term_to_add_eV": {"r²SCAN+rVV10": -0.01}}, {"quantity": "saddle's energy from the gas", "definition": "The energy of the saddle less that of the reactants apart. It's negative where the saddle lies below the gas's level.", "eV": {"r²SCAN+rVV10": -0.29, "HSE06-D3(BJ)": -0.39, "rev-vdW-DF2": -0.17, "RPBE": 0.29}, "agreement": "The slab's 3 methods with dispersion agree on the sign, and span 0.22 eV, or 76% of r²SCAN+rVV10's value. RPBE, without dispersion, has the opposite sign to r²SCAN+rVV10.", "zero_point_term_to_add_eV": {"r²SCAN+rVV10": 0.01}}, {"quantity": "reverse barrier", "definition": "The energy of the saddle less that of the path's end.", "eV": {"r²SCAN+rVV10": 2.1, "HSE06-D3(BJ)": 2.09, "rev-vdW-DF2": 2.0, "RPBE": 2.04}, "agreement": "The slab's 3 methods with dispersion span 0.10 eV, or 5% of r²SCAN+rVV10's value.", "zero_point_term_to_add_eV": {"r²SCAN+rVV10": -0.03}}, {"quantity": "largest rise", "definition": "Each method's own largest rise from one state to a later one, between the reactants and the products, among the states that it calculated. In r²SCAN+rVV10 it's from the adsorbed complex to the saddle.", "eV": {"r²SCAN+rVV10": 0.33, "HSE06-D3(BJ)": 0.36, "rev-vdW-DF2": 0.39, "RPBE": 0.29}, "agreement": "The slab's 3 methods with dispersion span 0.06 eV, or 18% of r²SCAN+rVV10's value.", "zero_point_term_to_add_eV": {"r²SCAN+rVV10": -0.01}}, {"quantity": "adsorption energy", "definition": "The energy of the adsorbed complex less that of the reactants apart. It's negative where the gas binds, before it reacts. Only places near the reacting sites were searched.", "eV": {"r²SCAN+rVV10": -0.62, "HSE06-D3(BJ)": -0.74, "rev-vdW-DF2": -0.56, "RPBE": 0.06}, "agreement": "The slab's 3 methods with dispersion agree on the sign, and span 0.18 eV, or 29% of r²SCAN+rVV10's value. RPBE, without dispersion, has the opposite sign to r²SCAN+rVV10.", "zero_point_term_to_add_eV": {"r²SCAN+rVV10": 0.02}}, {"quantity": "reaction energy", "definition": "The energy of the path's end less that of the reactants apart. It's negative where the step releases energy. The product is the minimum in which this path ends, and may not be the lowest.", "eV": {"r²SCAN+rVV10": -2.39, "HSE06-D3(BJ)": -2.48, "rev-vdW-DF2": -2.17, "RPBE": -1.75}, "agreement": "The slab's 3 methods with dispersion agree on the sign, and span 0.31 eV, or 13% of r²SCAN+rVV10's value. RPBE, without dispersion, has the same sign as r²SCAN+rVV10.", "zero_point_term_to_add_eV": {"r²SCAN+rVV10": 0.05}}], "rate_constants": {"about": "log₁₀ of rates in s⁻¹ over one saddle at one site, by harmonic transition-state theory. Each takes its method's energies, and r²SCAN+rVV10's quantum vibrations of the atoms that the zero-point terms cover, with those under 50 cm⁻¹ raised to that. The spread is that of the methods with dispersion. It isn't the whole error, since tunnelling, other paths, anharmonic motion and the other atoms' entropy are left out. None is given where a barrier is too low for the theory, or from a molecule that the method binds by under 3kT. They haven't been checked against measurements, and aren't rates of growth or etching.", "tables": [{"of": "From the gas over the saddle. It's for a free site and an ideal gas at 1 Torr, and holds while adsorbed molecules mostly desorb again. None is given where they would mostly fill the site.", "rates": [{"celsius": 400, "log10_per_second": {"r²SCAN+rVV10": 3.3, "HSE06-D3(BJ)": 4.1, "rev-vdW-DF2": 2.4, "RPBE": -1.0}, "spread_in_decades": 1.7}, {"celsius": 600, "log10_per_second": {"r²SCAN+rVV10": 3.0, "HSE06-D3(BJ)": 3.6, "rev-vdW-DF2": 2.3, "RPBE": -0.3}, "spread_in_decades": 1.3}, {"celsius": 800, "log10_per_second": {"r²SCAN+rVV10": 2.8, "HSE06-D3(BJ)": 3.3, "rev-vdW-DF2": 2.3, "RPBE": 0.1}, "spread_in_decades": 1.0}, {"celsius": 1000, "log10_per_second": {"r²SCAN+rVV10": 2.8, "HSE06-D3(BJ)": 3.2, "rev-vdW-DF2": 2.3, "RPBE": 0.5}, "spread_in_decades": 0.9}]}, {"of": "From the adsorbed complex over the saddle. The molecule can desorb instead, so this doesn't rank gases by how readily they react. ", "rates": [{"celsius": 400, "log10_per_second": {"r²SCAN+rVV10": 9.7, "HSE06-D3(BJ)": 9.5, "rev-vdW-DF2": 9.2, "RPBE": null}, "spread_in_decades": 0.5}, {"celsius": 600, "log10_per_second": {"r²SCAN+rVV10": 10.3, "HSE06-D3(BJ)": 10.1, "rev-vdW-DF2": 9.9, "RPBE": null}, "spread_in_decades": 0.4}, {"celsius": 800, "log10_per_second": {"r²SCAN+rVV10": 10.6, "HSE06-D3(BJ)": 10.5, "rev-vdW-DF2": 10.3, "RPBE": null}, "spread_in_decades": 0.3}, {"celsius": 1000, "log10_per_second": {"r²SCAN+rVV10": 10.8, "HSE06-D3(BJ)": 10.8, "rev-vdW-DF2": 10.6, "RPBE": null}, "spread_in_decades": 0.2}]}, {"of": "Backwards from the path's end over the saddle.", "rates": [{"celsius": 400, "log10_per_second": {"r²SCAN+rVV10": -2.9, "HSE06-D3(BJ)": -2.8, "rev-vdW-DF2": -2.1, "RPBE": -2.4}, "spread_in_decades": 0.8}, {"celsius": 600, "log10_per_second": {"r²SCAN+rVV10": 0.7, "HSE06-D3(BJ)": 0.8, "rev-vdW-DF2": 1.3, "RPBE": 1.1}, "spread_in_decades": 0.6}, {"celsius": 800, "log10_per_second": {"r²SCAN+rVV10": 3.0, "HSE06-D3(BJ)": 3.0, "rev-vdW-DF2": 3.4, "RPBE": 3.2}, "spread_in_decades": 0.4}, {"celsius": 1000, "log10_per_second": {"r²SCAN+rVV10": 4.5, "HSE06-D3(BJ)": 4.5, "rev-vdW-DF2": 4.9, "RPBE": 4.7}, "spread_in_decades": 0.4}]}]}, "notes": ["HSE06-D3(BJ)'s values are less sure, since the program warned of the surface before the step, the saddle, the path's end and the adsorbed complex (dispersion reference change)."], "states": {"about": "All of these are r²SCAN+rVV10's, unless a key names another method. An atom's number is its place in the cell, and a bonded neighbour is any atom within about 1.3 times the sum of the covalent radii, which at a saddle can be a mere contact. Energies count from the surface before the step, with any arriving gas far away. An imaginary wavenumber is from DFT's curvature along a direction that the optimiser's model gave, so its size is a lower limit. Stiff vibrations are the harmonic ones above 1300 cm⁻¹, of the atoms around the reacting bonds alone. Bader's charges are left out where their basins were doubtful, and on a slab with covalent bonds between like atoms, where their signs can mislead. Löwdin's are on another scale, and are too positive by the electrons that their orbitals miss, as their mean shows. Atoms' moments are Hirshfeld's. A slab's gap and edges are those of the whole thin slab at its k-points, surface states and underside included, so they aren't the material's own. Those points omit Γ, so they can overstate even the slab's gap, and serve only to compare states. Where a molecule has no bound empty level, its LUMO is a state of its box. The dipole is the whole cell's, and is positive where its positive end is on top.", "in_order": [{"state": "the surface before the step", "is": "a minimum", "bonded_neighbours_Å": {"Si11": "Si12 2.31, Si27 2.39, Si23 2.40", "Si12": "Si11 2.31, Si24 2.32, Si28 2.33"}, "loewdin_charges_e": {"Si11": -0.13, "Si12": 0.22, "mean of all atoms": 0.04}, "moments_muB": {"cell": 1.0, "Si8": 0.55}, "gap_eV": {"r²SCAN+rVV10": 0.59, "HSE06-D3(BJ)": 0.95}, "band_edges_from_the_vacuum_eV": {"r²SCAN+rVV10": {"highest_filled": -5.33, "lowest_empty": -4.73}, "HSE06-D3(BJ)": {"highest_filled": -5.48, "lowest_empty": -4.53}}, "dipole_e_Å": -0.34}, {"state": "the arriving gas", "is": "a molecule of SiCH₆", "lengths_Å": {"Si145–H150": 1.48}, "stiff_vibrations_per_cm": [1457, 1458, 2216, 2217, 2221, 3039, 3117, 3118], "bonded_neighbours_Å": {"Si145": "H152 1.48, H151 1.48, H150 1.48, C146 1.87", "H150": "Si145 1.48"}, "loewdin_charges_e": {"Si145": 0.74, "H150": -0.1, "mean of all atoms": 0.04}, "homo_lumo_gap_eV": {"r²SCAN+rVV10": 8.06, "HSE06-D3(BJ)": 8.33}}, {"state": "the adsorbed complex", "is": "a minimum off the path, the lowest that was found with the gas whole, which may lie at another site", "energy_eV": -0.62, "lengths_Å": {"Si145–H150": 1.56, "H150–Si15": 1.75, "Si145–Si15": 3.08}, "stiff_vibrations_per_cm": [1430, 1431, 1852, 2240, 2264, 3027, 3107, 3120], "bonded_neighbours_Å": {"Si15": "H150 1.75, Si27 2.37, Si31 2.37, Si16 2.40", "Si145": "H152 1.48, H151 1.48, H150 1.56, C146 1.85", "H150": "Si145 1.56, Si15 1.75"}, "loewdin_charges_e": {"Si15": 0.24, "Si145": 0.87, "H150": -0.1, "mean of all atoms": 0.04}, "moments_muB": {"cell": 1.0, "Si8": 0.55}, "gap_eV": {"r²SCAN+rVV10": 0.57, "HSE06-D3(BJ)": 0.93}, "dipole_e_Å": 0.09, "other_bonds_since_the_reactants": "Si15–H150 formed"}, {"state": "the path's start", "is": "a minimum", "energy_eV": -0.53, "lengths_Å": {"Si145–Si11": 3.79, "H150–Si12": 1.77, "Si145–H150": 1.56}}, {"state": "the saddle", "is": "a saddle", "energy_eV": -0.29, "lengths_Å": {"Si145–Si11": 2.84, "H150–Si12": 1.59, "Si145–H150": 1.74}, "angles_deg": {"H150–Si145–Si11": 81, "Si145–H150–Si12": 115}, "imaginary_wavenumber_per_cm": 149, "stiff_vibrations_per_cm": [1433, 1442, 1753, 2125, 2214, 3023, 3096, 3137], "bonded_neighbours_Å": {"Si11": "Si27 2.38, Si12 2.38, Si23 2.39, Si145 2.84", "Si12": "H150 1.59, Si24 2.35, Si28 2.35, Si11 2.38, Si145 2.81", "Si145": "H151 1.48, H152 1.50, H150 1.74, C146 1.86, Si12 2.81, Si11 2.84", "H150": "Si12 1.59, Si145 1.74"}, "loewdin_charges_e": {"Si11": -0.2, "Si12": 0.22, "Si145": 0.82, "H150": -0.05, "mean of all atoms": 0.04}, "moments_muB": {"cell": 1.0, "Si8": 0.56}, "gap_eV": {"r²SCAN+rVV10": 0.62, "HSE06-D3(BJ)": 1.0}, "dipole_e_Å": 0.03}, {"state": "the path's end", "is": "a minimum", "energy_eV": -2.39, "lengths_Å": {"Si145–Si11": 2.34, "H150–Si12": 1.49, "Si145–H150": 4.01}, "stiff_vibrations_per_cm": [1451, 1455, 2156, 2165, 2184, 3032, 3111, 3116], "bonded_neighbours_Å": {"Si11": "Si145 2.34, Si27 2.37, Si23 2.38, Si12 2.41", "Si12": "H150 1.49, Si24 2.35, Si28 2.36, Si11 2.41", "Si145": "H152 1.49, H151 1.49, C146 1.87, Si11 2.34", "H150": "Si12 1.49"}, "loewdin_charges_e": {"Si11": -0.01, "Si12": 0.16, "Si145": 0.62, "H150": -0.04, "mean of all atoms": 0.04}, "moments_muB": {"cell": 1.0, "Si8": 0.57}, "gap_eV": {"r²SCAN+rVV10": 0.61, "HSE06-D3(BJ)": 0.97}, "dipole_e_Å": -0.11}]}, "structures": {"about": "Positions in Å of the reacting groups and the atoms that hold them, with the vacuum along +z. The slab is periodic in its plane, so two bonded atoms may be printed a cell apart. The minima and saddles are r²SCAN+rVV10's.", "the path's start": "Si11 8.24 7.61 15.26; Si12 10.55 7.71 14.70; Si23 7.85 5.76 13.78; Si24 11.39 5.75 13.73; Si27 7.79 9.47 13.82; Si28 11.39 9.71 13.79; Si145 11.11 7.71 17.73; C146 10.37 6.08 18.20; H147 10.29 6.03 19.29; H148 9.37 5.97 17.78; H149 10.99 5.26 17.86; H150 11.47 7.69 16.21; H151 10.25 8.90 17.91; H152 12.46 7.93 18.30", "the saddle": "Si11 8.29 7.61 15.16; Si12 10.64 7.71 14.75; Si23 7.84 5.72 13.76; Si24 11.40 5.73 13.74; Si27 7.78 9.50 13.81; Si28 11.40 9.71 13.78; Si145 9.93 7.87 17.46; C146 9.17 6.33 18.17; H147 9.45 6.25 19.23; H148 8.09 6.32 18.05; H149 9.57 5.44 17.66; H150 11.17 7.68 16.25; H151 9.26 9.19 17.52; H152 11.19 8.08 18.23", "the path's end": "Si11 8.40 7.63 15.01; Si12 10.81 7.70 14.99; Si23 7.84 5.69 13.74; Si24 11.40 5.78 13.76; Si27 7.79 9.55 13.75; Si28 11.40 9.66 13.81; Si145 7.41 7.75 17.13; C146 7.90 6.34 18.24; H147 7.45 6.45 19.23; H148 7.58 5.38 17.83; H149 8.99 6.31 18.37; H150 11.34 7.66 16.39; H151 5.93 7.76 16.90; H152 7.78 9.07 17.71"}, "run_times": ["relaxations with the learned potential PET-MAD and D3(BJ) (144 atoms): 66 s on 8 vCPUs (AMD EPYC).", "r²SCAN+rVV10 relaxation in our DFT code, with the learned potential PET-MAD choosing the steps, 7 runs (144 to 152 atoms): 147 to 532 s each on 16 vCPUs (AMD EPYC).", "r²SCAN+rVV10 single point in our DFT code, with a search for lower electronic states, 10 runs (144 to 152 atoms): 109 to 489 s each on 16 vCPUs (AMD EPYC, Intel Xeon).", "search for the step's paths with the learned potential PET-MAD and D3(BJ), 2 runs (152 to 165 atoms): 1,994 to 2,713 s each on 16 vCPUs (AMD EPYC).", "r²SCAN+rVV10 relaxation of a molecule in our DFT code, with the learned potential PET-MAD choosing the steps (8 atoms): 19 s on 8 vCPUs (AMD EPYC).", "r²SCAN+rVV10 single point of a molecule in our DFT code, with a search for lower electronic states (8 atoms): 18 s on 8 vCPUs (AMD EPYC).", "r²SCAN+rVV10 search for saddles and their ends in our DFT code, with the learned potential PET-MAD choosing the steps (152 atoms): 1,555 s on 16 vCPUs (AMD EPYC).", "rev-vdW-DF2 single point of a molecule in our DFT code, with a search for lower electronic states (8 atoms): 14 s on 8 vCPUs (AMD EPYC).", "RPBE single point of a molecule in our DFT code, with a search for lower electronic states (8 atoms): 9 s on 8 vCPUs (AMD EPYC).", "HSE06-D3(BJ) single point of a molecule in our DFT code, with a search for lower electronic states (8 atoms): 14 s on 8 vCPUs (AMD EPYC).", "rev-vdW-DF2 single point in our DFT code, with a search for lower electronic states (144 atoms): 82 s on 16 vCPUs (AMD EPYC).", "RPBE single point in our DFT code, with a search for lower electronic states (144 atoms): 92 s on 16 vCPUs (AMD EPYC).", "HSE06-D3(BJ) single point in our DFT code, with a search for lower electronic states (144 atoms): 18 s on one H200.", "rev-vdW-DF2 single points on 3 structures in our DFT code, with a search for lower electronic states (152 atoms): 283 s on 16 vCPUs (AMD EPYC).", "RPBE single points on 3 structures in our DFT code, with a search for lower electronic states (152 atoms): 207 s on 16 vCPUs (AMD EPYC).", "HSE06-D3(BJ) single points on 3 structures in our DFT code, with a search for lower electronic states (152 atoms): 59 s on one H200.", "r²SCAN+rVV10 force constants by finite differences in our DFT code, 4 runs (144 to 152 atoms): 914 to 1,791 s each on 16 vCPUs (AMD EPYC).", "r²SCAN+rVV10 force constants by finite differences in our DFT code (8 atoms): 98 s on 8 vCPUs (AMD EPYC)."]}